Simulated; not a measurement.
{"formula": "AgCu(BF4)2", "space_group": "P-3m1", "property": "dielectric response", "method": {"name": "r²SCAN perturbation theory, at 0 K", "program": "dft"}, "notes": ["In our tests on crystals that have gaps under 1.5 eV and no Pb or Bi, the electronic permittivity was up to 40% off.", "Our six compounds of Cu had electronic permittivities 15 to 38% too high.", "The indices and the reflectance, at normal incidence, hold well below the gap and above the vibrations, and the polarisability is by Clausius and Mossotti's relation. A single permittivity is a mean over directions, and the single index and the reflectance follow from the mean electronic permittivity. The principal indices are listed lowest first, and the birefringence is their spread.", "Tensors have x along a and y in the plane of a and b, and a Born tensor is that of the atom at its site's listed position, with a row for each direction of the field. An element's sites are numbered in the structure's order.", "The listed frequencies are harmonic, at Γ and transverse, with each degenerate set given once, and a negative one is imaginary. Stability away from Γ wasn't calculated.", "The remaining notes are on the crystal's structure and ground state.", "r²SCAN puts Cu's and Ag's filled d levels too high, so such a compound's gap is typically 1 to 2 eV too narrow, and can close."], "caution": "Some of these results are doubtful; see the notes after them.", "values": {"static_permittivity": null, "electronic_permittivity": 2.07, "ionic_permittivity": null, "refractive_index": 1.44, "principal_refractive_indices": [1.437, 1.439, 1.439], "birefringence": 0.002, "reflectance_below_the_gap": 0.032, "electronic_polarisability_Å3_per_formula_unit": 9.93, "static_permittivity_tensor": null, "electronic_permittivity_tensor": [[2.07, 0, 0], [0, 2.07, 0], [0, 0, 2.06]], "born_charges_e": [{"site": "Ag", "mean": 1.37, "tensor": [[1.34, 0, 0], [0, 1.34, 0], [0, 0, 1.44]]}, {"site": "Cu", "mean": 1.36, "tensor": [[1.18, 0, 0], [0, 1.18, 0], [0, 0, 1.71]]}, {"site": "B", "mean": 2.45, "tensor": [[2.64, 0, 0], [0, 2.64, 0], [0, 0, 2.07]]}, {"site": "F1", "mean": -0.91, "tensor": [[-0.78, 0, 0], [0, -0.78, 0], [0, 0, -1.18]]}, {"site": "F2", "mean": -0.97, "tensor": [[-1.31, 0.46, 0.27], [0.46, -0.77, -0.16], [0.22, -0.13, -0.82]]}], "infrared_active_frequencies_cm-1": [-36, 87, 94, 131, 166, 347, 513, 519, 778, 996, 1083], "permittivity_that_each_adds": null, "other_optical_frequencies_cm-1": [-42, -39, 64, 95, 154, 345, 515, 517, 782, 984, 1127], "highest_polar_longitudinal_frequency_cm-1": 1156}, "structure": {"cell": {"a": 5.101, "c": 7.027}, "sites": [["Ag", "1a", 0, 0, 0], ["Cu", "1b", 0, 0, 0.5], ["B", "2d", "1/3", "2/3", 0.2135], ["F", "2d", "1/3", "2/3", 0.0163], ["F", "6i", 0.1833, 0.8167, 0.2811]], "relaxed_in": "r²SCAN", "starting_structure": "a calculated one from the Alexandria database"}, "ground_state": {"method": "r²SCAN", "program": "dft", "energy_above_hull_meV_per_atom": 65, "magnetic_order": "none"}, "notes_on_the_results": {"notes": ["The least direct gap is only 1.18 eV in r²SCAN, whose gaps are usually too narrow, so the electronic permittivity and the figures that grow with it may be too large. In our tests r²SCAN's ε∞ was 7% above measurement in GaAs, but 29% in Cu₂O, whose band edge has d states.", "The static permittivity is too unsure to count as a result. A vibration at Γ is imaginary, at 42i cm⁻¹, so in r²SCAN the crystal would distort, unless zero-point motion or heat holds it. The ions' response holds only at a minimum. Moving the atoms along the vibration at 42i cm⁻¹ would lower the space group to P321. From the electrons and the real vibrations alone, the static permittivity would be 7.19 in the plane of a and b and 4.01 along c, with a mean of 6.13.", "The lowest optical vibration's kinetic energy is 100% F, and the highest one's 79% B and 21% F.", "By site, the lowest vibration's kinetic energy is 100% F2.", "The structure's symmetry forbids piezoelectricity."], "on_the_method": {"known_error": "In our tests against measurements, in r²SCAN, electronic permittivities under 5, in transition metals' compounds, were typically 10% off (4 crystals)."}}, "run_times": {"this_property": ["r²SCAN DFPT Γ-point phonons, permittivity and Born charges with their ground state (12 atoms, 144 k-points, further k-points of its own for the field's response): 32 s on 16 vCPUs (AMD EPYC)."]}}